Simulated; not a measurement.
{"formula": "IrPd4In5", "space_group": "P4/mmm", "property": "optical response and colour of a metal", "method": {"name": "r²SCAN", "program": "dft", "known_error": "In our tests on 21 metals, its reflectance near 633 nm missed the measured one by 4 percentage points in the median, but by 19 to 28 in copper, TiN and AuAl₂, and in an earlier test by 38 in VN."}, "notes": ["The spectrum is that of independent particles, without local fields or spin–orbit coupling. The free electrons' damping isn't calculated, but taken as 0.1 eV. The transitions between bands are smeared by 0.1 eV, and their lifetimes, which would smooth peaks and dips, are left out.", "A reflectance is a flat surface's at normal incidence, and the colour is that of its mirror reflection in daylight. They and ε are means over polarisations. The film is free-standing and has that mean ε, and the sunlight is AM1.5G. The sphere is far smaller than the wavelength, and a value for a range is a mean over photon energy.", "The lowest plasmon is taken as the first energy at which ε₁ rises through zero with an ε₂ under 2, or under 5 if that zero is sharp. The strongest peak of energy loss can lie far higher. Over 8 eV ε₁ often grazes zero, so the plasmon can be many eV wide, and another zero could have counted. Its energy hasn't been tested against measurement."], "structure": {"cell": {"a": 3.178, "c": 17.104}, "sites": [["Ir", "1a", 0, 0, 0], ["Pd", "2g", 0, 0, 0.1995], ["Pd", "2g", 0, 0, 0.4002], ["In", "1d", 0.5, 0.5, 0.5], ["In", "2h", 0.5, 0.5, 0.0991], ["In", "2h", 0.5, 0.5, 0.3001]], "relaxed_in": "r²SCAN", "starting_structure": "a calculated one from the Alexandria database"}, "values": {"unscreened_plasma_energy_of_free_electrons_eV": 6.4, "polarisation_of_plasmon_and_onset": "none, as they are those of the mean ε", "lowest_plasmon_eV": 11.82, "interband_onset_eV": null, "reflectance_percent": {"450 nm": 43, "550 nm": 43, "633 nm": 49, "650 nm": 51}, "permittivity_at_633_nm": {"ε1": -3.2, "ε2": 8.6}, "interband_ε2": {"0.5 eV": 51, "0.75 eV": 22, "1 eV": 15, "1.25 eV": 7.9, "1.5 eV": 6.2, "2 eV": 8.3, "3 eV": 9.5, "5 eV": 7.7}, "plasmonic_quality_−ε1/ε2_at_633_nm": 0.37, "colour_CIELAB": {"L*": 72, "a*": 5, "b*": 2, "C*": 5}, "sunlight_absorbed_by_an_opaque_piece_percent": 35, "daylight_through_a_10_nm_film_percent": 43, "width_of_hyperbolic_range_eV": 0.0, "absorption_of_a_small_sphere_in_water_um2_per_um3": {"400 to 700 nm": 25, "700 to 1350 nm": 6.3}, "mean_interband_ε2_from_800_to_2500_nm": 17}, "ground_state": {"method": "r²SCAN", "program": "dft", "energy_above_hull_meV_per_atom": 31, "magnetic_order": "none"}, "notes_on_the_results": {"notes": ["The mean ε₁ first rises through zero at 2.38 eV, but with an ε₂ of 9.4 that is too damped to count as a plasmon. The lowest zero that is sharp, or has little loss, is the plasmon at 11.82 eV.", "Up to 8 eV, the mean ε₂ of the transitions between bands has local peaks of 10 at 2.7 eV and 9.6 at 5.7 eV. It is already over 1 at 0.3 eV, the lowest energy that is looked at, so no onset is given. A clear window, in which it stays under 1 just above the plasmon, is looked for only where the plasmon lies under 5 eV.", "At 633 nm, depending on the polarisation, it reflects 47% across c and 54% along c, a contrast of 7 points.", "The absorption of a small sphere of it in water has no strong, clear peak between 0.5 and 5 eV. The sphere's plasmon needs ε₁ near −3.5 and a small ε₂.", "From 2.26 eV to 3.96 eV, ε₁ is negative for one polarisation and positive for another, and that is the widest of several such stretches. But to count as hyperbolic it has to be larger in size than ε₂ in both, and no such range is 0.05 eV wide. Within that stretch it comes nearest at 2.47 eV, where ε is 1.3 + 9.6i across c and −1.3 + 9.9i along c."]}, "run_times": {"this_property": ["r²SCAN single point with independent-particle optics (10 atoms, 392 k-points, 156 bands, k·p interpolation between the k-points): 2.3 min on 4 vCPUs (AMD EPYC)."]}}